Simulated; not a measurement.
{"material": "RuAl(110) on ZrO₂-ended BaZrO₃(001) (cubic perovskite structure)", "family": "metal films on oxides and halides", "design": {"metal": "RuAl(110)", "substrate": "BaZrO3(001):ZrO2"}, "interface": "RuAl(110) on ZrO₂-ended BaZrO₃(001) (cubic perovskite structure)", "metal_structure": "caesium chloride", "model": "A clean film on a clean face, at 0 K. It is strained to a common cell with at least six of its atoms to a layer, and never to a smaller one or a multiple of that, even where the two lattices match, so it usually meets the face at many different sites. The work of adhesion is the work to part them, or twice the metal's surface energy if that is less. The contact angle follows from it by the Young–Dupré equation.", "method": "r²SCAN+rVV10 with PAW at 450 eV, in the DFT code. The learned potential PET-MAD searched for the face's reconstruction and the film's placing, and DFT relaxed the lowest that it found, with the ceramic's lower half held and the film's outer layers rigid. There is no dipole correction. Each material's crystal and surface energy, and an insulator's band edges, were calculated once beforehand, and aren't among this design's timed runs.", "check_against_measurements": {"summary": "The work of adhesion was compared with published wetting, mostly read at second hand (Harding 1970, Ogino 1973, Li 1992, Gladkikh 2015, and others). Nearly all is of liquid drops, whose works were divided by 0.78, the median ratio of the liquids' measured tensions to the calculated surface energies. On 46 pairs, changes were 0.73 J/m² off, against 0.84 for predicting none, but changes of substrate alone were no better than predicting none, and Fe, Co and Ni on silica came out about 1 J/m² too low. So the least change is supported only for a change of metal. A single contact angle, fitted to all pairs, does better, at 0.60. Pairs that reacted in the laboratory were left out, though some are allowed here, such as Ti on MgO. The angle was not scored, and the height and the barrier are unchecked. Three pairs that were found later, on Y₂O₃ and BaTiO₃, were missed by 0.4 to 0.6 J/m², and leave those figures nearly as they are. Only 16 of the listed crystals were compared, so the rest are unchecked, as are films of Sb, Bi and compounds.", "properties": {"work of adhesion": {"bar": "missed, with an error in a change of 0.73 J/m² where at most 0.45 was allowed, and 73% of signs right where 80% were needed", "least_change_taken_as_resolved": "0.8 J/m²"}}, "failed": {"a work of adhesion's change between two substrates": "an error in a change of 0.68 J/m², against a bar of 0.45 and 0.60 for predicting no change"}}, "warnings": ["The film is perfectly ordered, and none of its elements is let gather at a face. Its contact angle is only formal."], "work_of_adhesion_J_per_m2": 1.58, "work_to_part_J_per_m2": 1.58, "work_to_part_before_sides_relax_J_per_m2": 2.22, "work_to_part_by_PET_MAD_J_per_m2": 1.23, "given_back_as_sides_relax_J_per_m2": {"film": 0.33, "ceramic": 0.32}, "contact_angle_degrees": 115, "metal_surface_energy_J_per_m2": 2.7, "ceramic_surface_energy_mean_of_both_faces_J_per_m2": 1.36, "first_layer_above_highest_ceramic_atom_angstrom": 2.17, "first_layer_to_nearest_ceramic_atom": {"Al–Ba": {"least_angstrom": 4.28, "mean_angstrom": 4.45, "film_atoms": 7, "film_atoms_near_the_least": 7, "near_means_within_angstrom": 0.35}, "Al–O": {"least_angstrom": 1.96, "mean_angstrom": 2.45, "film_atoms": 7, "film_atoms_near_the_least": 4, "near_means_within_angstrom": 0.35}, "Al–Zr": {"least_angstrom": 2.99, "mean_angstrom": 3.26, "film_atoms": 7, "film_atoms_near_the_least": 4, "near_means_within_angstrom": 0.35}, "Ru–Ba": {"least_angstrom": 4.76, "mean_angstrom": 5.07, "film_atoms": 7, "film_atoms_near_the_least": 4, "near_means_within_angstrom": 0.35}, "Ru–O": {"least_angstrom": 2.23, "mean_angstrom": 2.76, "film_atoms": 7, "film_atoms_near_the_least": 4, "near_means_within_angstrom": 0.35}, "Ru–Zr": {"least_angstrom": 2.59, "mean_angstrom": 2.75, "film_atoms": 7, "film_atoms_near_the_least": 7, "near_means_within_angstrom": 0.35}}, "in_the_top_angstrom_of_a_cell_of_the_bare_face": "2 O and 1 Zr", "area_angstrom2": 87.9, "film_principal_strains": [0.0061, -0.004], "angle_as_laid_between_film_shortest_in_plane_bond_and_face_shortest_repeat_degrees": 35.5, "k_mesh": [6, 1, 1], "electron_barrier_with_HSE06_edges_eV": 1.75, "ceramic_HSE06_gap_on_its_mesh_eV": 4.71, "barrier_range_over_the_middle_atoms_eV": 0.53, "barrier_definition": "The bulk's HSE06 conduction edge, lined up on the electrostatic potential at the slab's middle atoms, less the slab's r²SCAN+rVV10 Fermi level. The range is the span of those atoms' line-ups. That span is between single sites of a thin, relaxed slab, and isn't the mean's error. In 173 test designs the innermost atoms alone moved the mean by at most about 0.25 eV.", "bulk_HSE06_and_r2SCAN_edges_seconds_on_16_CPUs": 10, "crystals": ["RuAl is indexed in Pm-3m, with a = 2.977 Å, as DFT relaxed it. It started from the Crystallography Open Database's entry 1527371, which PET-MAD relaxed first."], "structure_relaxed_by_PET_MAD": {"cell_angstrom": [[4.193, 0.0, 0.0], [0.0, 20.966, 0.0], [0.0, 0.0, 25.947]], "elements": ["Ba", "Ba", "Ba", "Ba", "Ba", "O", "O", "O", "O", "O", "Zr", "Zr", "Zr", "Zr", "Zr", "O", "O", "O", "O", "O", "O", "O", "O", "O", "O", "Ba", "Ba", "Ba", "Ba", "Ba", "O", "O", "O", "O", "O", "Zr", "Zr", "Zr", "Zr", "Zr", "O", "O", "O", "O", "O", "O", "O", "O", "O", "O", "Al", "Al", "Al", "Al", "Al", "Al", "Al", "Ru", "Ru", "Ru", "Ru", "Ru", "Ru", "Ru", "Al", "Al", "Al", "Al", "Al", "Al", "Al", "Ru", "Ru", "Ru", "Ru", "Ru", "Ru", "Ru", "Al", "Al", "Al", "Al", "Al", "Al", "Al", "Ru", "Ru", "Ru", "Ru", "Ru", "Ru", "Ru", "Al", "Al", "Al", "Al", "Al", "Al", "Al", "Ru", "Ru", "Ru", "Ru", "Ru", "Ru", "Ru"], "positions_angstrom": [[4.192, 20.963, 5.616], [4.192, 4.19, 5.616], [4.192, 8.383, 5.616], [4.192, 12.576, 5.616], [4.192, 16.77, 5.616], [2.098, 2.1, 5.5], [2.098, 6.294, 5.5], [2.098, 10.487, 5.5], [2.098, 14.68, 5.5], [2.098, 18.873, 5.5], [2.097, 2.097, 7.541], [2.097, 6.29, 7.541], [2.097, 10.483, 7.541], [2.097, 14.676, 7.541], [2.097, 18.87, 7.541], [0.0, 2.097, 7.541], [0.0, 6.29, 7.541], [0.0, 10.483, 7.541], [0.0, 14.676, 7.541], [0.0, 18.87, 7.541], [2.097, 0.0, 7.541], [2.097, 4.193, 7.541], [2.097, 8.387, 7.541], [2.097, 12.58, 7.541], [2.097, 16.773, 7.541], [0.001, 0.054, 9.746], [0.001, 4.14, 9.746], [0.001, 8.413, 9.728], [0.0, 12.584, 9.633], [0.002, 16.75, 9.728], [2.098, 2.094, 9.719], [2.1, 6.307, 9.706], [2.096, 10.371, 9.713], [2.098, 14.786, 9.709], [2.1, 18.858, 9.705], [2.095, 2.1, 11.849], [2.098, 6.346, 11.747], [2.098, 10.552, 11.808], [2.097, 14.615, 11.806], [2.099, 18.816, 11.745], [4.194, 2.094, 11.566], [4.195, 6.406, 11.855], [4.194, 10.29, 11.938], [4.194, 14.867, 11.934], [4.195, 18.75, 11.852], [2.097, -0.063, 11.869], [2.097, 4.256, 11.855], [2.097, 8.422, 11.842], [2.092, 12.58, 11.328], [2.097, 16.739, 11.835], [4.198, 9.663, 13.904], [4.202, 12.579, 14.241], [4.198, 15.495, 13.905], [4.2, 18.607, 13.891], [4.199, 21.618, 14.233], [4.2, 24.508, 14.234], [4.198, 27.515, 13.891], [2.101, 8.147, 14.003], [2.103, 11.162, 14.37], [2.103, 13.993, 14.368], [2.102, 17.013, 14.001], [2.101, 20.235, 14.064], [2.102, 23.063, 14.405], [2.103, 25.891, 14.066], [2.103, 9.507, 16.26], [2.104, 12.58, 16.399], [2.104, 15.651, 16.258], [2.103, 18.562, 16.155], [2.102, 21.49, 16.328], [2.103, 24.635, 16.328], [2.103, 27.563, 16.155], [4.2, 8.074, 16.127], [4.2, 11.033, 16.251], [4.201, 14.125, 16.251], [4.2, 17.084, 16.128], [4.199, 20.018, 16.204], [4.2, 23.062, 16.314], [4.2, 26.106, 16.206], [4.2, 9.583, 18.342], [4.2, 12.578, 18.342], [4.2, 15.573, 18.342], [4.2, 18.568, 18.342], [4.2, 21.563, 18.342], [4.2, 24.559, 18.342], [4.2, 27.554, 18.342], [2.103, 8.085, 18.342], [2.103, 11.08, 18.342], [2.103, 14.075, 18.342], [2.103, 17.07, 18.342], [2.103, 20.066, 18.342], [2.103, 23.061, 18.342], [2.103, 26.056, 18.342], [2.103, 9.583, 20.447], [2.103, 12.578, 20.447], [2.103, 15.573, 20.447], [2.103, 18.568, 20.447], [2.103, 21.563, 20.447], [2.103, 24.559, 20.447], [2.103, 27.554, 20.447], [4.2, 8.085, 20.447], [4.2, 11.08, 20.447], [4.2, 14.075, 20.447], [4.2, 17.07, 20.447], [4.2, 20.066, 20.447], [4.2, 23.061, 20.447], [4.2, 26.056, 20.447]]}, "structure_relaxed_by_DFT": {"cell_angstrom": [[4.193, 0.0, 0.0], [0.0, 20.966, 0.0], [0.0, 0.0, 25.947]], "elements": ["Ba", "Ba", "Ba", "Ba", "Ba", "O", "O", "O", "O", "O", "Zr", "Zr", "Zr", "Zr", "Zr", "O", "O", "O", "O", "O", "O", "O", "O", "O", "O", "Ba", "Ba", "Ba", "Ba", "Ba", "O", "O", "O", "O", "O", "Zr", "Zr", "Zr", "Zr", "Zr", "O", "O", "O", "O", "O", "O", "O", "O", "O", "O", "Al", "Al", "Al", "Al", "Al", "Al", "Al", "Ru", "Ru", "Ru", "Ru", "Ru", "Ru", "Ru", "Al", "Al", "Al", "Al", "Al", "Al", "Al", "Ru", "Ru", "Ru", "Ru", "Ru", "Ru", "Ru", "Al", "Al", "Al", "Al", "Al", "Al", "Al", "Ru", "Ru", "Ru", "Ru", "Ru", "Ru", "Ru", "Al", "Al", "Al", "Al", "Al", "Al", "Al", "Ru", "Ru", "Ru", "Ru", "Ru", "Ru", "Ru"], "positions_angstrom": [[4.192, 20.963, 5.616], [4.192, 4.19, 5.616], [4.192, 8.383, 5.616], [4.192, 12.576, 5.616], [4.192, 16.77, 5.616], [2.098, 2.1, 5.5], [2.098, 6.294, 5.5], [2.098, 10.487, 5.5], [2.098, 14.68, 5.5], [2.098, 18.873, 5.5], [2.097, 2.097, 7.541], [2.097, 6.29, 7.541], [2.097, 10.483, 7.541], [2.097, 14.676, 7.541], [2.097, 18.87, 7.541], [0.0, 2.097, 7.541], [0.0, 6.29, 7.541], [0.0, 10.483, 7.541], [0.0, 14.676, 7.541], [0.0, 18.87, 7.541], [2.097, 0.0, 7.541], [2.097, 4.193, 7.541], [2.097, 8.387, 7.541], [2.097, 12.58, 7.541], [2.097, 16.773, 7.541], [0.001, 0.056, 9.738], [0.001, 4.136, 9.738], [0.001, 8.414, 9.724], [0.001, 12.579, 9.622], [0.001, 16.744, 9.725], [2.098, 2.097, 9.71], [2.099, 6.312, 9.69], [2.098, 10.378, 9.701], [2.098, 14.782, 9.701], [2.099, 18.849, 9.69], [2.098, 2.096, 11.823], [2.099, 6.341, 11.715], [2.098, 10.541, 11.784], [2.098, 14.617, 11.785], [2.099, 18.819, 11.716], [4.195, 2.096, 11.568], [4.196, 6.412, 11.88], [4.195, 10.253, 11.902], [4.195, 14.909, 11.905], [4.196, 18.749, 11.882], [2.099, -0.06, 11.775], [2.099, 4.254, 11.775], [2.099, 8.41, 11.78], [2.098, 12.58, 11.321], [2.099, 16.75, 11.779], [4.196, 9.7, 13.808], [4.196, 12.581, 14.189], [4.196, 15.462, 13.807], [4.197, 18.601, 13.836], [4.198, 21.611, 14.193], [4.198, 24.518, 14.193], [4.197, 27.525, 13.836], [2.101, 8.174, 13.995], [2.1, 11.2, 14.374], [2.1, 13.962, 14.374], [2.101, 16.987, 13.995], [2.101, 20.246, 14.05], [2.101, 23.064, 14.416], [2.101, 25.882, 14.049], [2.102, 9.507, 16.253], [2.103, 12.58, 16.406], [2.102, 15.655, 16.253], [2.102, 18.56, 16.136], [2.102, 21.478, 16.317], [2.102, 24.65, 16.317], [2.102, 27.567, 16.136], [4.198, 8.085, 16.095], [4.198, 11.031, 16.199], [4.199, 14.131, 16.199], [4.198, 17.076, 16.095], [4.198, 20.016, 16.169], [4.199, 23.064, 16.262], [4.198, 26.112, 16.169], [4.198, 9.585, 18.308], [4.198, 12.58, 18.308], [4.198, 15.576, 18.308], [4.198, 18.571, 18.308], [4.198, 21.566, 18.308], [4.198, 24.561, 18.308], [4.198, 27.556, 18.308], [2.102, 8.088, 18.308], [2.102, 11.083, 18.308], [2.102, 14.078, 18.308], [2.102, 17.073, 18.308], [2.102, 20.068, 18.308], [2.102, 23.064, 18.308], [2.102, 26.059, 18.308], [2.102, 9.585, 20.413], [2.102, 12.58, 20.413], [2.102, 15.576, 20.413], [2.102, 18.571, 20.413], [2.102, 21.566, 20.413], [2.102, 24.561, 20.413], [2.102, 27.556, 20.413], [4.198, 8.088, 20.414], [4.198, 11.083, 20.414], [4.198, 14.078, 20.414], [4.198, 17.073, 20.414], [4.198, 20.068, 20.414], [4.198, 23.064, 20.414], [4.198, 26.059, 20.414]]}, "run_times": ["search of a film's placings with PET-MAD (106 atoms): 69 s on 16 vCPUs (AMD EPYC).", "r²SCAN+rVV10 relaxation of a slab, 5 runs (50 to 106 atoms): 40 to 116 s each on 16 vCPUs (AMD EPYC).", "r²SCAN+rVV10 levels of a slab (106 atoms): 49 s on 16 vCPUs (AMD EPYC)."]}